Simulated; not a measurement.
{"formula": "Zr4NbAu3", "space_group": "P4/mmm", "property": "plasma frequency and Fermi velocity", "method": {"name": "r²SCAN", "program": "The DFT code and BoltzTraP2 26.3.1", "known_error": "In our tests on 28 metals, its plasma frequencies missed the measured ones by 13% in the median and were mostly too high, most of all in the magnets Fe and FeSn, at 1.7 and 2.6 times the measured."}, "notes": ["BoltzTraP2 interpolated the bands from 330 irreducible k-points. The sums over the Fermi surface are at 300 K, without spin–orbit coupling. The plasma frequency is Drude's, unscreened. All electrons are taken to have one mean free path λ, which isn't calculated. Correlations that make electrons heavier are left out.", "These are the figures of the magnetic order that is given, and can change much with that order.", "The remaining notes are on the crystal's structure and ground state.", "r²SCAN can give a metal moments that are too large, or that the real one lacks, and can choose the wrong order."], "caution": "The crystal's structure or ground state is in some doubt; see the notes after the results.", "structure": {"cell": {"a": 3.364, "c": 14.156}, "sites": [["Zr", "2g", 0, 0, 0.1209], ["Zr", "2g", 0, 0, 0.3735], ["Nb", "1c", 0.5, 0.5, 0], ["Au", "1d", 0.5, 0.5, 0.5], ["Au", "2h", 0.5, 0.5, 0.2433]], "relaxed_in": "r²SCAN", "starting_structure": "a calculated one from the Alexandria database"}, "values": {"plasma_frequency_eV": 3.64, "rms_fermi_velocity_1e5_m_per_s": 3.25, "resistivity_times_mean_free_path_1e-16_ohm_m2": 13.0, "lowest_plasma_frequency_eV": 2.66, "highest_plasma_frequency_eV": 4.04, "resistivity_times_mean_free_path_along_best_axis_1e-16_ohm_m2": 10.6, "resistivity_times_mean_free_path_along_worst_axis_1e-16_ohm_m2": 23.7}, "ground_state": {"method": "r²SCAN", "program": "dft", "energy_above_hull_meV_per_atom": 77, "magnetic_order": "antiferromagnetic", "kind_of_order_is_decided_in_this_method": false}, "notes_on_the_results": {"notes": ["The plasma frequency is 4.04 eV in the ab plane and 2.66 along c, with a root mean square of 3.64. On their own k-mesh, these sums have 0.96 states per eV and atom at the Fermi level.", "The resistivity times λ is 10.6 × 10⁻¹⁶ Ω m² in the ab plane and 23.7 along c, with a harmonic mean of 13.0.", "The remaining notes are on the crystal's structure and ground state.", "The magnetic order is undecided, since the lowest states are too close to rank with confidence."]}, "run_times": {"this_property": ["r²SCAN single point with band energies, 5 runs (8 atoms, 576 k-points, spin-polarised): from 22 s (bands at 63 k-points) to 44 s (bands at 320 k-points) on 16 vCPUs (AMD EPYC), summing to 2.8 min.", "BoltzTraP2, band interpolation and Boltzmann transport, 3 runs (8 atoms, 16 bands): from 5 s (63 irreducible k-points) to 7 s (330 irreducible k-points) on 4 vCPUs (AMD EPYC), summing to 18 s.", "Together these used 47 vCPU-minutes."]}}